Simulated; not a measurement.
{"formula": "AgHgAsS3", "space_group": "Cc", "property": "phonon spectrum", "method": {"name": "harmonic phonons by finite displacements in r²SCAN", "program": "The DFT code for the forces and phonopy 4.13 for the dynamical matrices, with our own scripts for the force constants, their interpolation and the sums", "known_error": "In our tests of r²SCAN on insulators without moments, the highest optical frequency at Γ, without any longitudinal shift, was typically 1.3% from the measured one (91 crystals) and the entropy at 298 K 1.2% (62), with nine in ten within about 6 and 4%, but one soft polar mode was 30% too low. Those tests had phonopy's usual interpolation, and not this one, which hasn't been tested against measurement. It's least sure for the softest sound waves, which it can make too stiff or too soft, and so for the displacements, above all in layers, chains or molecules."}, "notes": ["The force constants are from frozen waves at 6 distinct wavevectors, on a superlattice that is at least 13 Å across.", "The LO–TO splitting is from Born charges and ε∞ found by perturbation theory with r²SCAN.", "The optical frequencies at Γ are without the shift of the longitudinal modes.", "The sums over the modes are given whether or not the crystal survives to each temperature, and leave out anharmonicity and thermal expansion.", "An instability between the calculated wavevectors could be missed, as could a weak one to a uniform strain.", "The Debye temperature is that of a Debye spectrum with the same mean frequency, and can lie far from the usual one, which rests on the sound waves.", "Wavevectors q are in the reciprocal axes of the conventional cell. After ≡ comes the shortest equivalent one.", "The values leave out spin–orbit coupling.", "The remaining notes are on the crystal's structure and ground state.", "r²SCAN puts Cu's and Ag's filled d levels too high, so such a compound's gap is typically 0.6 to 1.1 eV too narrow, and can close."], "values": {"has_imaginary_modes": false, "highest_frequency_cm-1": 372, "optical_frequencies_at_gamma_cm-1": [26, 29, 34, 35, 44, 49, 56, 57, 67, 80, 89, 99, 114, 123, 132, 161, 164, 171, 191, 221, 222, 228, 244, 256, 265, 295, 297, 300, 314, 327, 331, 362, 368], "highest_longitudinal_frequency_at_gamma_cm-1": 372, "frequencies_at_zone_boundary_cm-1": {"q = (1/2, 1/2, 0)": [19, 29, 31, 35, 36, 42, 44, 46, 52, 57, 60, 71, 85, 95, 116, 118, 122, 127, 154, 170, 177, 180, 225, 226, 235, 243, 252, 263, 291, 297, 307, 314, 336, 343, 360, 367], "q = (1/2, 1/2, 1/2)": [19, 30, 33, 36, 38, 42, 45, 46, 54, 59, 61, 66, 89, 92, 113, 118, 122, 125, 148, 171, 179, 182, 222, 226, 236, 242, 252, 266, 290, 300, 306, 312, 337, 344, 361, 364], "q = (1, 0, 0) ≡ (0, 1, 0)": [21, 28, 31, 36, 40, 41, 47, 49, 52, 52, 56, 61, 88, 96, 114, 115, 122, 129, 153, 167, 168, 191, 220, 226, 235, 241, 251, 267, 293, 302, 306, 312, 334, 337, 364, 367], "q = (0, 0, 1/2)": [24, 24, 30, 30, 37, 37, 47, 47, 49, 49, 62, 62, 89, 89, 109, 109, 122, 122, 168, 168, 180, 180, 222, 222, 240, 240, 259, 259, 297, 297, 311, 311, 329, 329, 367, 367], "q = (1, 0, 1/2) ≡ (0, 1, 1/2)": [29, 29, 36, 36, 38, 38, 46, 46, 56, 56, 62, 62, 90, 90, 118, 118, 124, 124, 166, 166, 175, 175, 224, 224, 239, 239, 265, 265, 294, 294, 309, 309, 333, 333, 366, 366]}, "dispersion_cm-1": {"(ζ, 0, 0)": {"ζ = 0": [0, 0, 0, 27, 29, 35, 38, 44, 49, 57, 57, 67, 80, 95, 107, 114, 123, 132, 162, 164, 187, 191, 221, 223, 232, 244, 256, 265, 295, 297, 305, 314, 331, 344, 364, 368], "ζ = 1/2*": [22, 22, 33, 34, 36, 39, 43, 47, 56, 57, 61, 69, 85, 96, 117, 118, 124, 127, 157, 166, 178, 183, 222, 225, 239, 239, 255, 261, 292, 297, 309, 312, 337, 343, 360, 366], "ζ = 1": [21, 28, 31, 36, 40, 41, 47, 49, 52, 52, 56, 61, 88, 96, 114, 115, 122, 129, 153, 167, 168, 191, 220, 226, 235, 241, 251, 267, 293, 302, 306, 312, 334, 337, 364, 367]}, "(0, ζ, 0)": {"ζ = 0": [0, 0, 0, 26, 30, 34, 36, 44, 51, 56, 60, 70, 85, 89, 99, 114, 123, 133, 161, 164, 171, 193, 222, 227, 228, 246, 256, 273, 295, 300, 300, 316, 327, 336, 362, 372], "ζ = 1/2*": [17, 27, 30, 32, 35, 39, 43, 44, 51, 54, 55, 65, 83, 92, 108, 114, 123, 131, 158, 162, 176, 189, 220, 226, 234, 240, 254, 271, 293, 302, 303, 314, 330, 336, 362, 370], "ζ = 1": [21, 28, 31, 36, 40, 41, 47, 49, 52, 52, 56, 61, 88, 96, 114, 115, 122, 129, 153, 167, 168, 191, 220, 226, 235, 241, 251, 267, 293, 302, 306, 312, 334, 337, 364, 367]}, "(0, 0, ζ)": {"ζ = 0": [0, 0, 0, 29, 33, 35, 41, 44, 49, 56, 57, 67, 80, 89, 106, 114, 125, 132, 162, 164, 171, 191, 221, 222, 229, 244, 263, 265, 296, 297, 307, 314, 330, 331, 365, 368], "ζ = 1/4*": [15, 17, 29, 30, 33, 35, 40, 45, 49, 54, 58, 66, 84, 90, 107, 112, 122, 128, 165, 167, 171, 189, 221, 222, 232, 244, 262, 262, 296, 297, 308, 313, 330, 330, 365, 368], "ζ = 1/2": [24, 24, 30, 30, 37, 37, 47, 47, 49, 49, 62, 62, 89, 89, 109, 109, 122, 122, 168, 168, 180, 180, 222, 222, 240, 240, 259, 259, 297, 297, 311, 311, 329, 329, 367, 367]}}, "density_of_states": {"bin_width_cm-1": 20, "percent_of_modes": [1, 14, 14, 4, 6, 6, 5, 2, 6, 3, 0, 8, 5, 3, 5, 6, 4, 1, 5]}, "mean_frequency_cm-1": 164, "mean_frequency_by_element_cm-1": {"Ag": 67, "Hg": 56, "As": 169, "S": 231}, "debye_temperature_of_the_mean_frequency_K": 315, "widest_gap_cm-1": 25, "branch_groups": [{"branches": 12, "range_cm-1": [0, 71], "kinetic_energy_percent": {"Hg": 43, "Ag": 40}}, {"branches": 6, "range_cm-1": [80, 133], "kinetic_energy_percent": {"As": 50, "S": 31, "Ag": 11}}, {"branches": 4, "range_cm-1": [148, 193], "kinetic_energy_percent": {"S": 84}}, {"branches": 6, "range_cm-1": [218, 273], "kinetic_energy_percent": {"S": 89}}, {"branches": 4, "range_cm-1": [289, 320], "kinetic_energy_percent": {"S": 82, "As": 14}}, {"branches": 2, "range_cm-1": [327, 347], "kinetic_energy_percent": {"S": 73, "As": 27}}, {"branches": 2, "range_cm-1": [360, 372], "kinetic_energy_percent": {"S": 77, "As": 22}}], "zero_point_energy_meV_per_atom": 30.5, "vibrational_free_energy_meV_per_atom": {"50 K": 29, "100 K": 22, "200 K": -3, "298 K": -39, "600 K": -192, "1000 K": -454}, "vibrational_entropy_J_per_K_mol_atoms": {"50 K": 8.6, "100 K": 17.5, "200 K": 30.6, "298 K": 39.5, "600 K": 56.3, "1000 K": 68.9}, "isochoric_heat_capacity_J_per_K_mol_atoms": {"50 K": 10.0, "100 K": 16.0, "200 K": 21.5, "298 K": 23.2, "600 K": 24.5, "1000 K": 24.8}, "isochoric_specific_heat_at_298_K_J_per_g_K": 0.29, "mean_on_site_force_constant_N_per_m": {"Ag": 44, "Hg": 74, "As": 176, "S": 116}, "rms_displacement_along_one_axis_at_298_K_Å": {"Ag": 0.184, "Hg": 0.177, "As": 0.119, "S": 0.124}, "rms_displacement_along_one_axis_at_0_K_Å": {"Ag": 0.057, "Hg": 0.047, "As": 0.046, "S": 0.056}, "rms_displacement_by_axis_at_298_K_Å": {"Ag": {"a": 0.168, "b": 0.199, "c": 0.184}, "Hg": {"a": 0.181, "b": 0.157, "c": 0.168}, "As": {"a": 0.125, "b": 0.114, "c": 0.113}, "S": {"a": 0.121, "b": 0.115, "c": 0.128}}}, "structure": {"cell": {"a": 6.701, "b": 11.339, "c": 7.848, "beta": 114.13}, "sites": [["Ag", "4a", 0, 0.0195, 0], ["Hg", "4a", 0.0231, 0.3189, 0.5332], ["As", "4a", 0.0278, 0.3528, 0.0485], ["S", "4a", 0.3953, 0.375, 0.1936], ["S", "4a", 0.4268, 0.0093, 0.1742], ["S", "4a", 0.469, 0.2855, 0.7377]], "relaxed_in": "r²SCAN", "starting_structure": "a measured one from the Crystallography Open Database"}, "ground_state": {"method": "r²SCAN", "program": "dft", "energy_above_hull_meV_per_atom": 4, "magnetic_order": "none"}, "notes_on_the_results": {"notes": ["For the interpolation, each force constant, apart from the dipoles' part, which is summed by Ewald's method, is shared among its pair's periodic images, with weights that fall as the seventh power of their distance, and the shares are then adjusted to meet Born and Huang's conditions of rotational invariance and zero stress. That leaves the modes at the superlattice's own wavevectors as they were calculated.", "The zone's boundary is listed only where a wave doubles the cell. The softest mode there has 64% of its kinetic energy on Hg and 33% on Ag. Hg moves furthest.", "The dispersion's lines are in the reciprocal axes of the conventional cell, and run from Γ up to the wave that doubles the primitive cell. A point with * is interpolated, which is least sure for the lowest branches, and can make a real mode imaginary, or an imaginary one real. At ζ = 0 the longitudinal modes have their shift for that direction."]}, "run_times": {"this_property": ["r²SCAN single point (12 atoms, 128 k-points): 43 s on 4 vCPUs (AMD EPYC).", "r²SCAN single point, 162 runs: from 10 s (12 atoms, 128 k-points) to 37 s (24 atoms, 64 k-points) on 16 vCPUs (AMD EPYC), summing to 68 min.", "r²SCAN DFPT permittivity and Born charges with their ground state (12 atoms, 63 k-points, further k-points of its own for the field's response): 58 s on 16 vCPUs (AMD EPYC).", "phonopy, phonon spectrum and thermal properties from given force constants (12 atoms): 6 s on 4 vCPUs (Intel Xeon).", "phonopy, phonon spectrum and thermal properties from given force constants (12 atoms): 16 s on 1 vCPU (Intel Xeon).", "phonopy, phonon density of states from given force constants (12 atoms): 5 s on 1 vCPU (Intel Xeon).", "phonopy, phonon dispersion from given force constants (12 atoms): 1 s on 1 vCPU (Intel Xeon).", "Together these used 18 vCPU-hours."]}}